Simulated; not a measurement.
{"formula": "Ca5Pt4Au", "space_group": "P4/mmm", "property": "orbital make-up of the electronic states", "method": {"name": "r²SCAN, with Löwdin's projections of the states", "program": "our DFT code", "known_error": "In our tests on 61 crystals, our DFT code and VASP agreed within 0.05 eV on a centre and 1 point on a share nine times in ten, but another choice of orbitals often changes a share by 10 to 60% of itself, and typically moves a centre by 0.1 eV, or by 0.3 for an early metal's d and 0.7 for a metal's p."}, "notes": ["Our DFT code projects the states on free atoms' orbitals, made orthogonal by Löwdin's method, and our own script averages over energy, so counts and shares are approximate.", "A shell's centre is the mean energy of the middle 80% of its filled states, over all its element's atoms, and its marks are the means around their 10% and 90% points. Its count includes its share of the bonds, so a formally empty shell has one too.", "Energies are from the Fermi level, and states are counted down to −12 eV. A shell may have gaps between its marks, so its centre is a mean and needn't be a level. Weight in a distant band can pull a mark far out, and the centre too.", "Densities of states are of both spins, and are converged to about 5%, except beside narrow peaks and in dips. Those at the Fermi level are averaged over about 0.1 eV, so beside a steep edge they take in its tail.", "The empty d shell of Ca is projected on for the shares, and not for the counts.", "The d shell of Ca is wide enough to take in part of the neighbours' states, so its weight at the Fermi level can be too high.", "These states are calculated without spin–orbit coupling, which would split Au 5d and Pt 5d."], "caution": "Some of these results are doubtful; see the notes after them.", "values": {"filled_shells": {"Pt 5d": {"electrons_per_atom": 9.5, "centre_eV": -2.61, "lower_mark_eV": -3.5, "upper_mark_eV": -1.6}, "Au 5d": {"electrons_per_atom": 9.9, "centre_eV": -4.74, "lower_mark_eV": -5.2, "upper_mark_eV": -4.0}}, "states_at_the_fermi_level_per_eV_per_atom": 0.19, "mean_states_per_eV_per_atom_in_ranges_from_the_fermi_level": {"−1.5 to 0 eV": 0.38, "−0.3 to 0 eV": 0.18, "0 to 0.3 eV": 0.24, "0 to 1.5 eV": 0.43}, "shares_at_the_fermi_level_percent": {"Ca 3d": 35, "Pt 5d": 16, "Au 5d": 2, "the rest": 47}, "states_at_the_fermi_level_per_eV_per_atom_of_its_element": {"Ca 3d": 0.13, "Pt 5d": 0.077, "Au 5d": 0.029}}, "structure": {"cell": {"a": 3.497, "c": 17.476}, "sites": [["Ca", "1a", 0, 0, 0], ["Ca", "2g", 0, 0, 0.1946], ["Ca", "2g", 0, 0, 0.3897], ["Pt", "2h", 0.5, 0.5, 0.0979], ["Pt", "2h", 0.5, 0.5, 0.2944], ["Au", "1d", 0.5, 0.5, 0.5]], "relaxed_in": "r²SCAN", "starting_structure": "a calculated one from the Alexandria database"}, "ground_state": {"method": "r²SCAN", "program": "our DFT code", "energy_above_hull_meV_per_atom": 34, "magnetic_order": "none"}, "notes_on_the_results": {"notes": ["Within 1.5 eV of the Fermi level the density of states, per eV and atom and averaged over about 0.1 eV, is highest (0.56) at +1.15 eV. Within 1.5 eV of the Fermi level it is lowest (0.18) at −0.15 eV.", "The rest of the states lies in shells that aren't named, such as most elements' outer s, or in no orbital, as between the atoms. At the Fermi level it is so large that the named shells are a poor description. Most metals' empty p shells aren't projected on, so their neighbours' counts and shares take in part of that weight."]}, "run_times": {"this_property": ["Our DFT code, r²SCAN single point with density of states, 2 runs (10 atoms, 300 k-points, 1,444-point k-mesh for the density of states): 17 to 20 s each on 16 vCPUs (AMD EPYC).", "Of these, the runs added for the analysis of the shells (methods run: r²SCAN) used 4.5 vCPU-minutes.", "Of these, the runs added for the analysis of the Fermi level (methods run: r²SCAN) used 5.3 vCPU-minutes.", "A calculation may also rest on runs that weren't added for it."]}}